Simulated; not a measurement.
{"formula": "Pd3Te2", "space_group": "R32", "property": "surface energy and work function", "of": {"face": "(1 0 -1 1)", "termination": "PdTe, with Pd at 1.20 Å beneath it as cut"}, "method": {"name": "r²SCAN on a slab", "program": "dft", "known_error": "In our r²SCAN tests, work functions were 0.2 eV too low on average and up to 0.7 (37 faces of 16 crystals), and five elements' mean surface energies within 21% of measurement; compounds' are untested."}, "notes": ["The surface stress is rough: in our test on one face of a metal, it went from 0.8 to 1.9 N/m with the mesh and the thickness.", "The cut breaks 8.8 Pd–Te (2.68 Å) and 4.4 Pd–Pd (2.88 Å) bonds per nm², for the two new faces together.", "The slab is bare and stoichiometric. A learned potential (PET-OMat) chose its cut and starting positions, from which r²SCAN relaxed it. A reconstruction may have been missed, and no other thickness was tried.", "The values leave out spin–orbit coupling."], "structure": {"cell": {"a": 6.8, "c": 8.066}, "sites": [["Pd", "9d", 0.2451, 0, 0], ["Te", "6c", 0, 0, 0.2611]], "relaxed_in": "r²SCAN", "starting_structure": "a calculated one from the Open Quantum Materials Database", "slab": {"atoms": 15, "thickness_A": 14.3, "surface_cell": {"a": 4.76, "b": 4.76, "gamma": 91.2}}}, "values": {"surface_energy_J_per_m2": 0.55, "work_function_eV": 4.72, "tensile_surface_stress_averaged_over_directions_N_per_m": 0.9, "outer_atoms_move_out_from_slab_middle_A": {"Pd": -0.16, "Te": 0.06}}, "ground_state": {"method": "r²SCAN", "program": "dft", "energy_above_hull_meV_per_atom": 0, "magnetic_order": "none"}, "run_times": {"this_property": ["The learned potential PET-OMat, first guess at the structure, which DFT may not use (5 atoms): 10 s on 4 vCPUs (AMD EPYC).", "The learned potential PET-OMat, screening and relaxations of candidate slabs, 3 runs (at most 112 atoms): from 42 s (1 face) to 3.0 min (12 faces) on 16 vCPUs, summing to 4.4 min.", "r²SCAN relaxation in a fixed cell, 4 runs (cell with vacuum): from 24 s (15 atoms, 64 k-points, 4 steps) to 3.2 min (50 atoms, 24 k-points, 6 steps) on 16 vCPUs, summing to 7.8 min.", "r²SCAN single point, 6 runs: from 30 s (15 atoms, 144 k-points, cell with vacuum) to 4.0 min (50 atoms, 60 k-points, cell with vacuum) on 16 vCPUs (AMD EPYC), summing to 11 min.", "r²SCAN single point, 2 runs (5 atoms): 72 s (2,016 k-points) and 2.5 min (2,160 k-points) on 4 vCPUs (AMD EPYC).", "Together these used 6.4 vCPU-hours.", "These runs were for 4 cuts of its faces together."]}}